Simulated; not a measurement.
{"formula": "Rb3Pu2TiSe6", "space_group": "C2/m", "property": "electric field gradients and quadrupole couplings", "method": {"name": "r²SCAN+rVV10", "program": "dft", "known_error": "In our tests on 74 crystals, none a known magnet or with a U, 83 quadrupole couplings lay typically 10% from the measured ones, but small ones can be far off, and in four salts with nearly degenerate d orbitals Fe's Mössbauer splittings were mostly 1.6 to 3 times too large."}, "notes": ["The gradients are for atoms at rest. Vzz is the tensor's principal value of largest size. A coupling is the size of eQVzz/h, for the isotope's tabulated quadrupole moment Q (Stone, IAEA, INDC(NDS)-0833, 2021). A site's number counts its element's sites in the structure's order.", "Spin–orbit coupling is left out, which can move the gradients at and beside Pu. In our tests it moved some heavy elements' by next to nothing, and Bi's in Bi₂Se₃ by over half.", "The gradients are those of the magnetic state, whose order, uneven filling of the orbitals or slight distortion can give a site a gradient or an asymmetry that the structure's symmetry forbids. Where it makes a site's atoms differ, the largest is given. An NQR line leaves out the hyperfine field of that order, which would split it.", "The remaining notes are on the crystal's structure and ground state.", "A partly filled 5f shell has several states in r²SCAN, and a calculation can end in one that is up to 0.1 eV per atom above the lowest, with another gap and another ranking of the magnetic orders.", "r²SCAN puts the filled 5f levels of plutonium too high and the empty ones too low, so the real gap may be much wider than r²SCAN's.", "r²SCAN+rVV10 can choose the wrong magnetic order, or give one to a crystal that really has none."], "caution": "The crystal's structure or ground state is in some doubt; see the notes after the results.", "structure": {"cell": {"a": 7.197, "b": 12.591, "c": 8.22, "beta": 107.36}, "sites": [["Rb", "2a", 0, 0, 0], ["Rb", "4g", 0, 0.3272, 0], ["Pu", "4h", 0, 0.1656, 0.5], ["Ti", "2d", 0, 0.5, 0.5], ["Se", "4i", 0.2521, 0, 0.6971], ["Se", "8j", 0.2184, 0.3461, 0.6916]], "relaxed_in": "r²SCAN+rVV10", "starting_structure": "a calculated one from the Alexandria database"}, "values": {"sites": {"Rb1": {"Vzz_1e21_V_per_m2": -6.25, "asymmetry": 0.03, "isotope": "87Rb", "quadrupole_coupling_size_MHz": 20.2, "highest_NQR_line_MHz": 10.1}, "Rb2": {"Vzz_1e21_V_per_m2": -5.96, "asymmetry": 0.06, "isotope": "87Rb", "quadrupole_coupling_size_MHz": 19.2, "highest_NQR_line_MHz": 9.62}, "Pu": {"Vzz_1e21_V_per_m2": null}, "Ti": {"Vzz_1e21_V_per_m2": 6.54, "asymmetry": 0.25, "Vzz_axis": "at 46° to its shortest bond (to Se)", "isotope": "49Ti", "quadrupole_coupling_size_MHz": 39.0, "highest_NQR_line_MHz": 8.31}, "Se1": {"Vzz_1e21_V_per_m2": 7.01, "asymmetry": 0.65}, "Se2": {"Vzz_1e21_V_per_m2": 5.77, "asymmetry": 0.09}}}, "ground_state": {"method": "r²SCAN+rVV10", "program": "dft", "energy_above_hull_meV_per_atom": 37, "magnetic_order": "ferromagnetic", "kind_of_order_is_decided_in_this_method": false}, "notes_on_the_results": {"notes": ["In 10²¹ V/m², Vzz comes out as +15.2 (asymmetry 0.17) at Pu. That isn't given as a value, since the f shell may be partly filled, and this calculation can't be relied on for which of its orbitals are filled.", "The remaining notes are on the crystal's structure and ground state.", "The ground state's moments on plutonium are the spins alone, without the orbital moments that spin–orbit coupling brings. The real moments on plutonium, and their order, may be quite different, or they may vanish.", "The magnetic order is undecided, since the lowest states are too close to rank with confidence.", "The gap depends on the order: in r²SCAN+rVV10 and on the same k-points, another state, with opposed spins and no net moment, has a gap that is 0.07 eV wider."]}, "run_times": {"this_property": ["r²SCAN+rVV10 single point with electric field gradients (12 atoms, 144 k-points, spin-polarised): 2.1 min on 16 vCPUs (Intel Xeon)."]}}